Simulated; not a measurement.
{"formula": "IrAsO4", "space_group": "I4_1md", "property": "plasma frequency and Fermi velocity", "method": {"name": "r²SCAN", "program": "The DFT code and BoltzTraP2 26.3.1", "known_error": "In our tests on 28 metals, its plasma frequencies missed the measured ones by 13% in the median and were mostly too high, most of all in the magnets Fe and FeSn, at 1.7 and 2.6 times the measured."}, "notes": ["BoltzTraP2 interpolated the bands from 1063 irreducible k-points. The sums over the Fermi surface are at 300 K, without spin–orbit coupling. The plasma frequency is Drude's, unscreened. All electrons are taken to have one mean free path λ, which isn't calculated. Correlations that make electrons heavier are left out."], "structure": {"cell": {"a": 6.388, "c": 6.035}, "sites": [["Ir", "4a", 0, 0, 0], ["As", "4a", 0, 0, 0.4902], ["O", "8b", 0, 0.1872, 0.2608], ["O", "8b", 0, 0.1906, 0.7271]], "relaxed_in": "r²SCAN", "starting_structure": "a calculated one from the Alexandria database"}, "values": {"plasma_frequency_eV": 1.52, "rms_fermi_velocity_1e5_m_per_s": 1.82, "resistivity_times_mean_free_path_1e-16_ohm_m2": 52.8, "lowest_plasma_frequency_eV": 1.14, "highest_plasma_frequency_eV": 1.67, "resistivity_times_mean_free_path_along_best_axis_1e-16_ohm_m2": 46.5, "resistivity_times_mean_free_path_along_worst_axis_1e-16_ohm_m2": 72.7}, "ground_state": {"method": "r²SCAN", "program": "dft", "energy_above_hull_meV_per_atom": 100, "magnetic_order": "none"}, "notes_on_the_results": {"notes": ["The plasma frequency is 1.67 eV in the ab plane and 1.14 along c, with a root mean square of 1.52. On their own k-mesh, these sums have 0.27 states per eV and atom at the Fermi level.", "The resistivity times λ is 46.5 × 10⁻¹⁶ Ω m² in the ab plane and 72.7 along c, with a harmonic mean of 52.8.", "The remaining notes are on the crystal's structure and ground state.", "Spin–orbit coupling takes the ground state's density of states at the Fermi level from 0.28 to 0.18 per eV per atom."]}, "run_times": {"this_property": ["r²SCAN single point with band energies (12 atoms, 7×7×7 k-mesh, bands at 66 k-points): 20 s on 4 vCPUs (AMD EPYC).", "r²SCAN single point with band energies, 6 runs (12 atoms, 7×7×7 k-mesh): from 11 s (bands at 163 k-points) to 29 s (bands at 1,063 k-points) on 16 vCPUs (AMD EPYC), summing to 2.0 min.", "BoltzTraP2, band interpolation and Boltzmann transport, 4 runs (12 atoms, 3 bands): from 2 s (66 irreducible k-points) to 8 s (1,063 irreducible k-points) on 4 vCPUs (AMD EPYC), summing to 15 s.", "Together these used 35 vCPU-minutes."]}}